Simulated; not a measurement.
{"material": "amorphous Al₀.₆Si₀.₄O₀.₃₈N₀.₈₈ on 4H-SiC", "family": "amorphous insulators on GaN and silicon carbide", "design": {"channel": "4H-SiC", "host": "Al", "guest": "Si", "share": 0.4, "nitrogen": 0.7}, "what": "one periodic stack of amorphous Al₀.₆Si₀.₄O₀.₃₈N₀.₈₈ and 4H-SiC(0001), with two interfaces", "formula": "Al33C120H24N55O23Si142", "method": "Quenched from the melt with the learned potential PET-MAD, and partly relaxed in r²SCAN with the channel's inner planes held. The barriers use this stack's line-up, HSE06 edges for the channel, and dielectric-dependent PBE0 edges for the vibrating glass. The channel is two mirrored halves, whose backs are capped with hydrogen and face each other across a gap.", "check_against_measurements": {"summary": "Barriers for holes were compared with 18 photoemission values from three groups, mostly of simple oxides on GaN. A change of insulator within one group's values was 0.63 eV off, against 1.03 eV for predicting no change, but among the metal oxides alone it was hardly better than predicting no change. Barriers for electrons failed the same check (1.6 eV off, no better than no change), and oxynitrides, the interface's own dipole and the other properties are unchecked.", "properties": {"barrier for holes": {"bar": "missed, with an error in a change of 0.63 eV, where 0.5 was allowed and predicting no change gives 1.03", "least_change_taken_as_resolved": "0.65 eV"}}, "failed": {"barrier for electrons": "an error in a change of 1.63 eV, against a bar of 0.50 and 1.60 for predicting no change"}}, "known_limit": "Against 12 measured cases on GaN and SiC, ten of this method's conduction edges were within about 0.8 eV, as often high as low. MgO's was about 3 eV too low, and that of an oxide of Al and Ti 1.5 eV too high. So a change in the barrier for electrons between insulators was no better than predicting none.", "caveats": ["By our own rule, a cell is partly crystallised if its cations' strongest Bragg peak is over half a perfect crystal's. Glassy ones have 0.15 to 0.4 of it, and some lie between.", "The hybrid's gaps of these glasses can miss those of real films by about 2 eV either way. Silica's is 9.9 eV against a measured 8.9 (Afanas'ev and Stesmans, 2000), and MgO's barriers on GaN are 2.3 eV for holes and 0.1 for electrons, against a measured 1.2 and 2.8 (Supardan and colleagues, 2019)."], "quench_ps": 13.8, "partly_crystallised": false, "strongest_bragg_peak_of_the_cations": 0.203, "barriers_ev": {"electrons": 0.749, "holes": 1.078}, "r2scan_gap_at_one_k_point_ev": 0.002, "largest_force_left_ev_angstrom": 0.082, "structure_from_learned_potential": {"lattice_angstrom": [[9.228, 5.328, 0.0], [-9.228, 5.328, 0.0], [0.0, 0.0, 44.725]], "sites_fractional": [["Si", 0.9998, 0.5006, 0.6132], ["Si", 0.1726, 0.8301, 0.6168], ["Si", 0.0031, 0.997, 0.6132], ["Si", 0.1685, 0.3348, 0.6127], ["Si", 0.3386, 0.6684, 0.6129], ["Si", 0.3335, 0.1655, 0.6124], ["Si", 0.4992, 0.4943, 0.6117], ["Si", 0.6672, 0.8293, 0.6099], ["Si", 0.5053, 0.001, 0.6113], ["Si", 0.6646, 0.3294, 0.6114], ["Si", 0.8342, 0.663, 0.6116], ["Si", 0.8334, 0.1661, 0.6113], ["C", 0.1681, 0.6648, 0.6002], ["C", 0.3337, 0.9967, 0.5999], ["C", 0.1648, 0.1655, 0.5988], ["C", 0.3342, 0.4993, 0.5988], ["C", 0.5016, 0.8324, 0.5973], ["C", 0.5003, 0.331, 0.5974], ["C", 0.668, 0.6627, 0.5981], ["C", 0.8364, 0.9989, 0.5988], ["C", 0.6696, 0.167, 0.597], ["C", 0.8345, 0.4983, 0.5988], ["C", 0.0041, 0.8307, 0.6007], ["C", 0.0012, 0.3347, 0.5995], ["Si", 0.1669, 0.6667, 0.557], ["Si", 0.3327, 0.9988, 0.557], ["Si", 0.1662, 0.1666, 0.5564], ["Si", 0.3333, 0.4997, 0.5563], ["Si", 0.4998, 0.8331, 0.5557], ["Si", 0.4998, 0.3328, 0.5559], ["Si", 0.6667, 0.6656, 0.5558], ["Si", 0.8341, 0.0002, 0.5561], ["Si", 0.6668, 0.1666, 0.5556], ["Si", 0.8336, 0.4998, 0.5561], ["Si", 0.0015, 0.8333, 0.557], ["Si", 0.0003, 0.334, 0.5564], ["C", 0.1667, 0.5, 0.5425], ["C", 0.3333, 0.8333, 0.5425], ["C", 0.1667, 1.0, 0.5425], ["C", 0.3333, 0.3333, 0.5425], ["C", 0.5, 0.6667, 0.5425], ["C", 0.5, 0.1667, 0.5425], ["C", 0.6667, 0.5, 0.5425], ["C", 0.8333, 0.8333, 0.5425], ["C", 0.6667, 1.0, 0.5425], ["C", 0.8333, 0.3333, 0.5425], ["C", 0.0, 0.6667, 0.5425], ["C", 0.0, 0.1667, 0.5425], ["Si", 0.1667, 0.5, 0.5001], ["Si", 0.3333, 0.8333, 0.5001], ["Si", 0.1667, 1.0, 0.5001], ["Si", 0.3333, 0.3333, 0.5001], ["Si", 0.5, 0.6667, 0.5001], ["Si", 0.5, 0.1667, 0.5001], ["Si", 0.6667, 0.5, 0.5001], ["Si", 0.8333, 0.8333, 0.5001], ["Si", 0.6667, 1.0, 0.5001], ["Si", 0.8333, 0.3333, 0.5001], ["Si", 0.0, 0.6667, 0.5001], ["Si", 0.0, 0.1667, 0.5001], ["C", 0.1667, 0.6667, 0.486], ["C", 0.3333, 0.0, 0.486], ["C", 0.1667, 0.1667, 0.486], ["C", 0.3333, 0.5, 0.486], ["C", 0.5, 0.8333, 0.486], ["C", 0.5, 0.3333, 0.486], ["C", 0.6667, 0.6667, 0.486], ["C", 0.8333, 0.0, 0.486], ["C", 0.6667, 0.1667, 0.486], ["C", 0.8333, 0.5, 0.486], ["C", 0.0, 0.8333, 0.486], ["C", 0.0, 0.3333, 0.486], ["Si", 0.1667, 0.6667, 0.4438], ["Si", 0.3333, 0.0, 0.4438], ["Si", 0.1667, 0.1667, 0.4438], ["Si", 0.3333, 0.5, 0.4438], ["Si", 0.5, 0.8333, 0.4438], ["Si", 0.5, 0.3333, 0.4438], ["Si", 0.6667, 0.6667, 0.4438], ["Si", 0.8333, 0.0, 0.4438], ["Si", 0.6667, 0.1667, 0.4438], ["Si", 0.8333, 0.5, 0.4438], ["Si", 0.0, 0.8333, 0.4438], ["Si", 0.0, 0.3333, 0.4438], ["C", 1.0, 0.5, 0.4299], ["C", 0.1667, 0.8333, 0.4299], ["C", 0.0, 0.0, 0.4299], ["C", 0.1667, 0.3333, 0.4299], ["C", 0.3333, 0.6667, 0.4299], ["C", 0.3333, 0.1667, 0.4299], ["C", 0.5, 0.5, 0.4299], ["C", 0.6667, 0.8333, 0.4299], ["C", 0.5, 1.0, 0.4299], ["C", 0.6667, 0.3333, 0.4299], ["C", 0.8333, 0.6667, 0.4299], ["C", 0.8333, 0.1667, 0.4299], ["Si", 1.0, 0.5, 0.3875], ["Si", 0.1667, 0.8333, 0.3875], ["Si", 0.0, 0.0, 0.3875], ["Si", 0.1667, 0.3333, 0.3875], ["Si", 0.3333, 0.6667, 0.3875], ["Si", 0.3333, 0.1667, 0.3875], ["Si", 0.5, 0.5, 0.3875], ["Si", 0.6667, 0.8333, 0.3875], ["Si", 0.5, 1.0, 0.3875], ["Si", 0.6667, 0.3333, 0.3875], ["Si", 0.8333, 0.6667, 0.3875], ["Si", 0.8333, 0.1667, 0.3875], ["C", 0.1667, 0.6667, 0.3734], ["C", 0.3333, 0.0, 0.3734], ["C", 0.1667, 0.1667, 0.3734], ["C", 0.3333, 0.5, 0.3734], ["C", 0.5, 0.8333, 0.3734], ["C", 0.5, 0.3333, 0.3734], ["C", 0.6667, 0.6667, 0.3734], ["C", 0.8333, 0.0, 0.3734], ["C", 0.6667, 0.1667, 0.3734], ["C", 0.8333, 0.5, 0.3734], ["C", 0.0, 0.8333, 0.3734], ["C", 0.0, 0.3333, 0.3734], ["H", 0.1667, 0.6667, 0.3495], ["H", 0.3333, 0.0, 0.3495], ["H", 0.1667, 0.1667, 0.3495], ["H", 0.3333, 0.5, 0.3495], ["H", 0.5, 0.8333, 0.3495], ["H", 0.5, 0.3333, 0.3495], ["H", 0.6667, 0.6667, 0.3495], ["H", 0.8333, 0.0, 0.3495], ["H", 0.6667, 0.1667, 0.3495], ["H", 0.8333, 0.5, 0.3495], ["H", 0.0, 0.8333, 0.3495], ["H", 0.0, 0.3333, 0.3495], ["Si", 0.0027, 0.5018, 0.001], ["Si", 0.1647, 0.8325, 0.9993], ["Si", 0.0013, 0.0045, 0.9996], ["Si", 0.1699, 0.3337, 0.0017], ["Si", 0.3313, 0.6709, 0.9996], ["Si", 0.3305, 0.1635, 0.0013], ["Si", 0.5019, 0.5044, 0.9989], ["Si", 0.665, 0.8404, 0.0006], ["Si", 0.4971, 0.0026, 0.9992], ["Si", 0.6699, 0.3342, 0.9997], ["Si", 0.8345, 0.6721, 0.0009], ["Si", 0.8353, 0.1664, 0.0019], ["C", 0.1668, 0.669, 0.0145], ["C", 0.3318, 0.0004, 0.0142], ["C", 0.1682, 0.1677, 0.0147], ["C", 0.3347, 0.5035, 0.0133], ["C", 0.4978, 0.836, 0.0138], ["C", 0.5004, 0.3342, 0.0115], ["C", 0.6656, 0.6706, 0.0131], ["C", 0.8341, 0.0003, 0.0144], ["C", 0.6672, 0.1673, 0.0136], ["C", 0.8329, 0.5022, 0.0137], ["C", 0.001, 0.8371, 0.0136], ["C", 0.002, 0.3329, 0.0145], ["Si", 0.1669, 0.6674, 0.0565], ["Si", 0.3329, 0.9998, 0.0566], ["Si", 0.1668, 0.1664, 0.057], ["Si", 0.3336, 0.5011, 0.0563], ["Si", 0.4993, 0.8338, 0.0564], ["Si", 0.5002, 0.3335, 0.056], ["Si", 0.6662, 0.6674, 0.0562], ["Si", 0.8335, 0.9997, 0.0568], ["Si", 0.6665, 0.1666, 0.0564], ["Si", 0.8332, 0.5004, 0.0564], ["Si", 0.0005, 0.8341, 0.0562], ["Si", 0.0006, 0.3333, 0.0569], ["C", 0.1667, 0.5, 0.0702], ["C", 0.3333, 0.8333, 0.0702], ["C", 0.1667, 1.0, 0.0702], ["C", 0.3333, 0.3333, 0.0702], ["C", 0.5, 0.6667, 0.0702], ["C", 0.5, 0.1667, 0.0702], ["C", 0.6667, 0.5, 0.0702], ["C", 0.8333, 0.8333, 0.0702], ["C", 0.6667, 1.0, 0.0702], ["C", 0.8333, 0.3333, 0.0702], ["C", 0.0, 0.6667, 0.0702], ["C", 0.0, 0.1667, 0.0702], ["Si", 0.1667, 0.5, 0.1126], ["Si", 0.3333, 0.8333, 0.1126], ["Si", 0.1667, 1.0, 0.1126], ["Si", 0.3333, 0.3333, 0.1126], ["Si", 0.5, 0.6667, 0.1126], ["Si", 0.5, 0.1667, 0.1126], ["Si", 0.6667, 0.5, 0.1126], ["Si", 0.8333, 0.8333, 0.1126], ["Si", 0.6667, 1.0, 0.1126], ["Si", 0.8333, 0.3333, 0.1126], ["Si", 0.0, 0.6667, 0.1126], ["Si", 0.0, 0.1667, 0.1126], ["C", 0.1667, 0.6667, 0.1267], ["C", 0.3333, 0.0, 0.1267], ["C", 0.1667, 0.1667, 0.1267], ["C", 0.3333, 0.5, 0.1267], ["C", 0.5, 0.8333, 0.1267], ["C", 0.5, 0.3333, 0.1267], ["C", 0.6667, 0.6667, 0.1267], ["C", 0.8333, 0.0, 0.1267], ["C", 0.6667, 0.1667, 0.1267], ["C", 0.8333, 0.5, 0.1267], ["C", 0.0, 0.8333, 0.1267], ["C", 0.0, 0.3333, 0.1267], ["Si", 0.1667, 0.6667, 0.1689], ["Si", 0.3333, 0.0, 0.1689], ["Si", 0.1667, 0.1667, 0.1689], ["Si", 0.3333, 0.5, 0.1689], ["Si", 0.5, 0.8333, 0.1689], ["Si", 0.5, 0.3333, 0.1689], ["Si", 0.6667, 0.6667, 0.1689], ["Si", 0.8333, 0.0, 0.1689], ["Si", 0.6667, 0.1667, 0.1689], ["Si", 0.8333, 0.5, 0.1689], ["Si", 0.0, 0.8333, 0.1689], ["Si", 0.0, 0.3333, 0.1689], ["C", 1.0, 0.5, 0.1828], ["C", 0.1667, 0.8333, 0.1828], ["C", 0.0, 0.0, 0.1828], ["C", 0.1667, 0.3333, 0.1828], ["C", 0.3333, 0.6667, 0.1828], ["C", 0.3333, 0.1667, 0.1828], ["C", 0.5, 0.5, 0.1828], ["C", 0.6667, 0.8333, 0.1828], ["C", 0.5, 1.0, 0.1828], ["C", 0.6667, 0.3333, 0.1828], ["C", 0.8333, 0.6667, 0.1828], ["C", 0.8333, 0.1667, 0.1828], ["Si", 1.0, 0.5, 0.2252], ["Si", 0.1667, 0.8333, 0.2252], ["Si", 0.0, 0.0, 0.2252], ["Si", 0.1667, 0.3333, 0.2252], ["Si", 0.3333, 0.6667, 0.2252], ["Si", 0.3333, 0.1667, 0.2252], ["Si", 0.5, 0.5, 0.2252], ["Si", 0.6667, 0.8333, 0.2252], ["Si", 0.5, 1.0, 0.2252], ["Si", 0.6667, 0.3333, 0.2252], ["Si", 0.8333, 0.6667, 0.2252], ["Si", 0.8333, 0.1667, 0.2252], ["C", 0.1667, 0.6667, 0.2393], ["C", 0.3333, 0.0, 0.2393], ["C", 0.1667, 0.1667, 0.2393], ["C", 0.3333, 0.5, 0.2393], ["C", 0.5, 0.8333, 0.2393], ["C", 0.5, 0.3333, 0.2393], ["C", 0.6667, 0.6667, 0.2393], ["C", 0.8333, 0.0, 0.2393], ["C", 0.6667, 0.1667, 0.2393], ["C", 0.8333, 0.5, 0.2393], ["C", 0.0, 0.8333, 0.2393], ["C", 0.0, 0.3333, 0.2393], ["H", 0.1667, 0.6667, 0.2632], ["H", 0.3333, 0.0, 0.2632], ["H", 0.1667, 0.1667, 0.2632], ["H", 0.3333, 0.5, 0.2632], ["H", 0.5, 0.8333, 0.2632], ["H", 0.5, 0.3333, 0.2632], ["H", 0.6667, 0.6667, 0.2632], ["H", 0.8333, 0.0, 0.2632], ["H", 0.6667, 0.1667, 0.2632], ["H", 0.8333, 0.5, 0.2632], ["H", 0.0, 0.8333, 0.2632], ["H", 0.0, 0.3333, 0.2632], ["N", 0.1681, 0.3455, 0.6533], ["Si", 0.732, 0.0985, 0.7667], ["Si", 0.8542, 0.229, 0.8854], ["Al", 0.8228, 0.9947, 0.6644], ["Si", 0.4728, 0.8323, 0.8688], ["N", 0.0853, 0.0159, 0.7917], ["O", 0.8471, 0.9134, 0.6978], ["N", 0.3313, 0.1302, 0.7558], ["Al", 0.4969, 0.846, 0.9444], ["N", 0.9797, 0.2913, 0.8008], ["N", 0.8172, 0.0722, 0.9049], ["N", 0.6941, 0.0248, 0.8036], ["Al", 0.7177, 0.7352, 0.8348], ["O", 0.8405, 0.1684, 0.9642], ["Si", 0.3152, 0.1292, 0.7182], ["O", 0.329, 0.4962, 0.9091], ["N", 0.0017, 0.0065, 0.6533], ["Si", 0.6682, 0.171, 0.6644], ["Si", 0.2493, 0.6604, 0.8183], ["N", 0.8135, 0.3343, 0.9096], ["O", 0.9891, 0.0796, 0.847], ["N", 0.9164, 0.7754, 0.8257], ["O", 0.1994, 0.3279, 0.9633], ["N", 0.5264, 0.8322, 0.9045], ["Si", 0.3566, 0.2627, 0.8369], ["Al", 0.436, 0.0624, 0.7766], ["N", 0.5477, 0.1814, 0.8072], ["Al", 0.0186, 0.1943, 0.7322], ["N", 0.007, 0.4958, 0.9635], ["N", 0.6686, 0.8245, 0.6492], ["N", 0.1391, 0.1031, 0.7054], ["Al", 0.1086, 0.2148, 0.8739], ["O", 0.6875, 0.3285, 0.9621], ["N", 0.4778, 0.9976, 0.9605], ["N", 0.5551, 0.8695, 0.6992], ["Si", 0.2176, 0.1691, 0.7764], ["N", 0.6765, 0.1934, 0.7016], ["O", 0.3237, 0.2798, 0.8024], ["Al", 0.2185, 0.8305, 0.6943], ["Al", 0.9993, 0.338, 0.6687], ["N", 0.0977, 0.6095, 0.9047], ["Al", 0.5066, 0.4799, 0.7223], ["N", 0.328, 0.7799, 0.7888], ["N", 0.4782, 0.9828, 0.8553], ["Al", 0.6483, 0.3451, 0.924], ["N", 0.8542, 0.5221, 0.8617], ["Si", 0.9192, 0.6739, 0.7339], ["N", 0.6533, 0.3116, 0.6497], ["Al", 0.8626, 0.3319, 0.9489], ["O", 0.3789, 0.53, 0.706], ["Al", 0.5237, 0.0159, 0.7154], ["Si", 0.6167, 0.0991, 0.8307], ["O", 0.3249, 0.9886, 0.9113], ["Al", 0.495, 0.3174, 0.6658], ["N", 0.1732, 0.8322, 0.9606], ["Al", 0.9201, 0.4127, 0.7847], ["O", 0.1665, 0.8088, 0.6533], ["N", 0.5832, 0.5537, 0.8532], ["Si", 0.9223, 0.6092, 0.8291], ["Al", 0.3403, 0.5089, 0.9478], ["O", 0.8329, 0.6874, 0.9643], ["O", 0.2666, 0.5108, 0.8082], ["Al", 0.3623, 0.349, 0.8958], ["N", 0.7678, 0.5431, 0.9129], ["Al", 0.8823, 0.1443, 0.826], ["Si", 0.6308, 0.6527, 0.7703], ["Al", 0.175, 0.1781, 0.6653], ["N", 0.9756, 0.3105, 0.708], ["Al", 0.9734, 0.8277, 0.7825], ["N", 0.3322, 0.6709, 0.9594], ["N", 0.8308, 0.1696, 0.6514], ["Al", 0.7422, 0.866, 0.7322], ["Al", 0.4114, 0.5408, 0.8363], ["N", 0.5487, 0.4079, 0.8353], ["Al", 0.1455, 0.6574, 0.9444], ["N", 0.5506, 0.0078, 0.7559], ["O", 0.5603, 0.4794, 0.761], ["O", 0.665, 0.8746, 0.9634], ["N", 0.51, 0.295, 0.8948], ["N", 0.8131, 0.7441, 0.7544], ["Si", 0.0098, 0.9359, 0.6902], ["Al", 0.3894, 0.0773, 0.8773], ["N", 0.2658, 0.0885, 0.8499], ["O", 0.093, 0.6417, 0.8269], ["Si", 0.1385, 0.391, 0.7826], ["Si", 0.5174, 0.841, 0.6629], ["N", 0.0998, 0.5132, 0.7666], ["Al", 0.6307, 0.3774, 0.8019], ["N", 0.0363, 0.3348, 0.8792], ["N", 0.8233, 0.4978, 0.8], ["N", 0.1728, 0.2851, 0.7585], ["N", 0.77, 0.1869, 0.8515], ["N", 0.5361, 0.0019, 0.6492], ["N", 0.2973, 0.3578, 0.8575], ["Si", 0.7077, 0.8958, 0.8949], ["Al", 0.1882, 0.5163, 0.8863], ["Si", 0.32, 0.9831, 0.9468], ["N", 0.5012, 0.4927, 0.651], ["O", 0.6677, 0.8456, 0.859], ["N", 0.3285, 0.1788, 0.6495], ["N", 0.3431, 0.6684, 0.8529], ["Al", 0.6617, 0.4559, 0.8721], ["O", 0.303, 0.1352, 0.9616], ["Al", 0.0783, 0.9862, 0.832], ["O", 0.6592, 0.6105, 0.7025], ["Si", 0.1868, 0.6922, 0.7578], ["Si", 0.7874, 0.6874, 0.9307], ["N", 0.366, 0.6824, 0.6514], ["Si", 0.8296, 0.3282, 0.7193], ["Al", 0.8414, 0.0082, 0.9425], ["N", 0.0096, 0.78, 0.6996], ["O", 0.9857, 0.4933, 0.6522], ["N", 0.5586, 0.7371, 0.7494], ["N", 0.5873, 0.696, 0.8044], ["Al", 0.9225, 0.5994, 0.6766], ["O", 0.4375, 0.3043, 0.7051], ["N", 0.8367, 0.0518, 0.7468], ["Al", 0.6649, 0.6546, 0.6657], ["N", 0.0082, 0.0352, 0.9614], ["O", 0.7919, 0.2813, 0.7565], ["O", 0.4959, 0.5089, 0.9617], ["Al", 0.5303, 0.8362, 0.7831], ["N", 0.7888, 0.8266, 0.9165], ["Si", 0.9173, 0.5221, 0.8964], ["Al", 0.4209, 0.7069, 0.7205], ["N", 0.2616, 0.7274, 0.7227], ["Si", 0.1637, 0.1639, 0.9455], ["N", 0.1915, 0.1927, 0.9096], ["O", 0.8217, 0.6495, 0.6499], ["N", 0.8654, 0.5082, 0.7143], ["N", 0.357, 0.0147, 0.7022], ["Al", 0.3436, 0.5103, 0.6669], ["N", 0.0544, 0.7399, 0.76]]}, "structure_after_r2scan": {"lattice_angstrom": [[9.228, 5.328, 0.0], [-9.228, 5.328, 0.0], [0.0, 0.0, 44.725]], "sites_fractional": [["Si", 0.9988, 0.5011, 0.613], ["Si", 0.1704, 0.8294, 0.6167], ["Si", 0.0023, 0.9965, 0.6129], ["Si", 0.167, 0.3349, 0.6125], ["Si", 0.3373, 0.6692, 0.613], ["Si", 0.332, 0.165, 0.6124], ["Si", 0.4983, 0.4945, 0.6115], ["Si", 0.666, 0.8295, 0.6098], ["Si", 0.5037, 0.001, 0.6114], ["Si", 0.6636, 0.3295, 0.6114], ["Si", 0.8335, 0.6631, 0.6114], ["Si", 0.8327, 0.1669, 0.611], ["C", 0.1674, 0.6652, 0.6003], ["C", 0.3327, 0.9967, 0.6], ["C", 0.1641, 0.1657, 0.5988], ["C", 0.3335, 0.4999, 0.5989], ["C", 0.5008, 0.833, 0.5974], ["C", 0.4994, 0.3311, 0.5975], ["C", 0.6673, 0.6631, 0.5982], ["C", 0.8356, 0.9993, 0.5991], ["C", 0.6685, 0.1671, 0.5972], ["C", 0.8333, 0.4982, 0.5988], ["C", 0.0033, 0.8305, 0.6006], ["C", 0.0004, 0.3351, 0.5996], ["Si", 0.1666, 0.6666, 0.557], ["Si", 0.3324, 0.9985, 0.5571], ["Si", 0.1659, 0.1665, 0.5564], ["Si", 0.333, 0.4996, 0.5563], ["Si", 0.4995, 0.833, 0.5557], ["Si", 0.4996, 0.3327, 0.5559], ["Si", 0.6665, 0.6654, 0.5559], ["Si", 0.8337, 0.0001, 0.5562], ["Si", 0.6667, 0.1666, 0.5556], ["Si", 0.8334, 0.4996, 0.5562], ["Si", 0.0012, 0.8329, 0.557], ["Si", 0.9999, 0.3339, 0.5564], ["C", 0.1667, 0.5, 0.5425], ["C", 0.3333, 0.8333, 0.5425], ["C", 0.1667, 1.0, 0.5425], ["C", 0.3333, 0.3333, 0.5425], ["C", 0.5, 0.6667, 0.5425], ["C", 0.5, 0.1667, 0.5425], ["C", 0.6667, 0.5, 0.5425], ["C", 0.8333, 0.8333, 0.5425], ["C", 0.6667, 1.0, 0.5425], ["C", 0.8333, 0.3333, 0.5425], ["C", 0.0, 0.6667, 0.5425], ["C", 0.0, 0.1667, 0.5425], ["Si", 0.1667, 0.5, 0.5001], ["Si", 0.3333, 0.8333, 0.5001], ["Si", 0.1667, 1.0, 0.5001], ["Si", 0.3333, 0.3333, 0.5001], ["Si", 0.5, 0.6667, 0.5001], ["Si", 0.5, 0.1667, 0.5001], ["Si", 0.6667, 0.5, 0.5001], ["Si", 0.8333, 0.8333, 0.5001], ["Si", 0.6667, 1.0, 0.5001], ["Si", 0.8333, 0.3333, 0.5001], ["Si", 0.0, 0.6667, 0.5001], ["Si", 0.0, 0.1667, 0.5001], ["C", 0.1667, 0.6667, 0.486], ["C", 0.3333, 0.0, 0.486], ["C", 0.1667, 0.1667, 0.486], ["C", 0.3333, 0.5, 0.486], ["C", 0.5, 0.8333, 0.486], ["C", 0.5, 0.3333, 0.486], ["C", 0.6667, 0.6667, 0.486], ["C", 0.8333, 0.0, 0.486], ["C", 0.6667, 0.1667, 0.486], ["C", 0.8333, 0.5, 0.486], ["C", 0.0, 0.8333, 0.486], ["C", 0.0, 0.3333, 0.486], ["Si", 0.1667, 0.6667, 0.4438], ["Si", 0.3333, 0.0, 0.4438], ["Si", 0.1667, 0.1667, 0.4438], ["Si", 0.3333, 0.5, 0.4438], ["Si", 0.5, 0.8333, 0.4438], ["Si", 0.5, 0.3333, 0.4438], ["Si", 0.6667, 0.6667, 0.4438], ["Si", 0.8333, 0.0, 0.4438], ["Si", 0.6667, 0.1667, 0.4438], ["Si", 0.8333, 0.5, 0.4438], ["Si", 0.0, 0.8333, 0.4438], ["Si", 0.0, 0.3333, 0.4438], ["C", 1.0, 0.5, 0.4299], ["C", 0.1667, 0.8333, 0.4299], ["C", 0.0, 0.0, 0.4299], ["C", 0.1667, 0.3333, 0.4299], ["C", 0.3333, 0.6667, 0.4299], ["C", 0.3333, 0.1667, 0.4299], ["C", 0.5, 0.5, 0.4299], ["C", 0.6667, 0.8333, 0.4299], ["C", 0.5, 1.0, 0.4299], ["C", 0.6667, 0.3333, 0.4299], ["C", 0.8333, 0.6667, 0.4299], ["C", 0.8333, 0.1667, 0.4299], ["Si", 1.0, 0.5, 0.3875], ["Si", 0.1667, 0.8333, 0.3875], ["Si", 0.0, 0.0, 0.3875], ["Si", 0.1667, 0.3333, 0.3875], ["Si", 0.3333, 0.6667, 0.3875], ["Si", 0.3333, 0.1667, 0.3875], ["Si", 0.5, 0.5, 0.3875], ["Si", 0.6667, 0.8333, 0.3875], ["Si", 0.5, 1.0, 0.3875], ["Si", 0.6667, 0.3333, 0.3875], ["Si", 0.8333, 0.6667, 0.3875], ["Si", 0.8333, 0.1667, 0.3875], ["C", 0.1667, 0.6667, 0.3734], ["C", 0.3333, 0.0, 0.3734], ["C", 0.1667, 0.1667, 0.3734], ["C", 0.3333, 0.5, 0.3734], ["C", 0.5, 0.8333, 0.3734], ["C", 0.5, 0.3333, 0.3734], ["C", 0.6667, 0.6667, 0.3734], ["C", 0.8333, 0.0, 0.3734], ["C", 0.6667, 0.1667, 0.3734], ["C", 0.8333, 0.5, 0.3734], ["C", 0.0, 0.8333, 0.3734], ["C", 0.0, 0.3333, 0.3734], ["H", 0.1667, 0.6667, 0.3495], ["H", 0.3333, 0.0, 0.3495], ["H", 0.1667, 0.1667, 0.3495], ["H", 0.3333, 0.5, 0.3495], ["H", 0.5, 0.8333, 0.3495], ["H", 0.5, 0.3333, 0.3495], ["H", 0.6667, 0.6667, 0.3495], ["H", 0.8333, 0.0, 0.3495], ["H", 0.6667, 0.1667, 0.3495], ["H", 0.8333, 0.5, 0.3495], ["H", 0.0, 0.8333, 0.3495], ["H", 0.0, 0.3333, 0.3495], ["Si", 0.0007, 0.5001, 0.0011], ["Si", 0.1629, 0.8309, 0.9997], ["Si", 0.9994, 0.0027, 0.9998], ["Si", 0.1682, 0.3322, 0.0021], ["Si", 0.3297, 0.6687, 0.9999], ["Si", 0.3292, 0.1623, 0.0017], ["Si", 0.5012, 0.5033, 0.9991], ["Si", 0.6638, 0.8389, 0.001], ["Si", 0.4956, 0.0017, 0.9995], ["Si", 0.6683, 0.3332, 0.0001], ["Si", 0.8329, 0.6708, 0.0013], ["Si", 0.8335, 0.1654, 0.0022], ["C", 0.1654, 0.6674, 0.0146], ["C", 0.3304, 0.9994, 0.0145], ["C", 0.1668, 0.1662, 0.0148], ["C", 0.3338, 0.5021, 0.0134], ["C", 0.4966, 0.8349, 0.014], ["C", 0.4992, 0.3332, 0.0116], ["C", 0.6647, 0.6699, 0.0133], ["C", 0.8328, 0.9995, 0.0146], ["C", 0.6657, 0.1665, 0.0138], ["C", 0.8316, 0.5016, 0.0139], ["C", 0.9998, 0.836, 0.0137], ["C", 0.001, 0.3319, 0.0145], ["Si", 0.1665, 0.667, 0.0566], ["Si", 0.3325, 0.9995, 0.0565], ["Si", 0.1665, 0.166, 0.057], ["Si", 0.3333, 0.5004, 0.0563], ["Si", 0.4989, 0.8334, 0.0564], ["Si", 0.4997, 0.3332, 0.0559], ["Si", 0.6657, 0.667, 0.0562], ["Si", 0.8332, 0.9996, 0.0568], ["Si", 0.6661, 0.1662, 0.0564], ["Si", 0.8328, 0.5002, 0.0564], ["Si", 0.0001, 0.8337, 0.0562], ["Si", 0.0004, 0.3327, 0.0568], ["C", 0.1667, 0.5, 0.0702], ["C", 0.3333, 0.8333, 0.0702], ["C", 0.1667, 1.0, 0.0702], ["C", 0.3333, 0.3333, 0.0702], ["C", 0.5, 0.6667, 0.0702], ["C", 0.5, 0.1667, 0.0702], ["C", 0.6667, 0.5, 0.0702], ["C", 0.8333, 0.8333, 0.0702], ["C", 0.6667, 1.0, 0.0702], ["C", 0.8333, 0.3333, 0.0702], ["C", 0.0, 0.6667, 0.0702], ["C", 0.0, 0.1667, 0.0702], ["Si", 0.1667, 0.5, 0.1126], ["Si", 0.3333, 0.8333, 0.1126], ["Si", 0.1667, 1.0, 0.1126], ["Si", 0.3333, 0.3333, 0.1126], ["Si", 0.5, 0.6667, 0.1126], ["Si", 0.5, 0.1667, 0.1126], ["Si", 0.6667, 0.5, 0.1126], ["Si", 0.8333, 0.8333, 0.1126], ["Si", 0.6667, 1.0, 0.1126], ["Si", 0.8333, 0.3333, 0.1126], ["Si", 0.0, 0.6667, 0.1126], ["Si", 0.0, 0.1667, 0.1126], ["C", 0.1667, 0.6667, 0.1267], ["C", 0.3333, 0.0, 0.1267], ["C", 0.1667, 0.1667, 0.1267], ["C", 0.3333, 0.5, 0.1267], ["C", 0.5, 0.8333, 0.1267], ["C", 0.5, 0.3333, 0.1267], ["C", 0.6667, 0.6667, 0.1267], ["C", 0.8333, 0.0, 0.1267], ["C", 0.6667, 0.1667, 0.1267], ["C", 0.8333, 0.5, 0.1267], ["C", 0.0, 0.8333, 0.1267], ["C", 0.0, 0.3333, 0.1267], ["Si", 0.1667, 0.6667, 0.1689], ["Si", 0.3333, 0.0, 0.1689], ["Si", 0.1667, 0.1667, 0.1689], ["Si", 0.3333, 0.5, 0.1689], ["Si", 0.5, 0.8333, 0.1689], ["Si", 0.5, 0.3333, 0.1689], ["Si", 0.6667, 0.6667, 0.1689], ["Si", 0.8333, 0.0, 0.1689], ["Si", 0.6667, 0.1667, 0.1689], ["Si", 0.8333, 0.5, 0.1689], ["Si", 0.0, 0.8333, 0.1689], ["Si", 0.0, 0.3333, 0.1689], ["C", 1.0, 0.5, 0.1828], ["C", 0.1667, 0.8333, 0.1828], ["C", 0.0, 0.0, 0.1828], ["C", 0.1667, 0.3333, 0.1828], ["C", 0.3333, 0.6667, 0.1828], ["C", 0.3333, 0.1667, 0.1828], ["C", 0.5, 0.5, 0.1828], ["C", 0.6667, 0.8333, 0.1828], ["C", 0.5, 1.0, 0.1828], ["C", 0.6667, 0.3333, 0.1828], ["C", 0.8333, 0.6667, 0.1828], ["C", 0.8333, 0.1667, 0.1828], ["Si", 1.0, 0.5, 0.2252], ["Si", 0.1667, 0.8333, 0.2252], ["Si", 0.0, 0.0, 0.2252], ["Si", 0.1667, 0.3333, 0.2252], ["Si", 0.3333, 0.6667, 0.2252], ["Si", 0.3333, 0.1667, 0.2252], ["Si", 0.5, 0.5, 0.2252], ["Si", 0.6667, 0.8333, 0.2252], ["Si", 0.5, 1.0, 0.2252], ["Si", 0.6667, 0.3333, 0.2252], ["Si", 0.8333, 0.6667, 0.2252], ["Si", 0.8333, 0.1667, 0.2252], ["C", 0.1667, 0.6667, 0.2393], ["C", 0.3333, 0.0, 0.2393], ["C", 0.1667, 0.1667, 0.2393], ["C", 0.3333, 0.5, 0.2393], ["C", 0.5, 0.8333, 0.2393], ["C", 0.5, 0.3333, 0.2393], ["C", 0.6667, 0.6667, 0.2393], ["C", 0.8333, 0.0, 0.2393], ["C", 0.6667, 0.1667, 0.2393], ["C", 0.8333, 0.5, 0.2393], ["C", 0.0, 0.8333, 0.2393], ["C", 0.0, 0.3333, 0.2393], ["H", 0.1667, 0.6667, 0.2632], ["H", 0.3333, 0.0, 0.2632], ["H", 0.1667, 0.1667, 0.2632], ["H", 0.3333, 0.5, 0.2632], ["H", 0.5, 0.8333, 0.2632], ["H", 0.5, 0.3333, 0.2632], ["H", 0.6667, 0.6667, 0.2632], ["H", 0.8333, 0.0, 0.2632], ["H", 0.6667, 0.1667, 0.2632], ["H", 0.8333, 0.5, 0.2632], ["H", 0.0, 0.8333, 0.2632], ["H", 0.0, 0.3333, 0.2632], ["N", 0.1659, 0.345, 0.6534], ["Si", 0.7262, 0.097, 0.7667], ["Si", 0.8489, 0.2248, 0.8858], ["Al", 0.8231, 0.9959, 0.6634], ["Si", 0.4698, 0.8273, 0.869], ["N", 0.0793, 0.013, 0.7918], ["O", 0.8454, 0.918, 0.6977], ["N", 0.3264, 0.1311, 0.7557], ["Al", 0.493, 0.8432, 0.945], ["N", 0.9708, 0.2878, 0.8011], ["N", 0.8123, 0.068, 0.9052], ["N", 0.6876, 0.0217, 0.8038], ["Al", 0.7092, 0.73, 0.835], ["O", 0.8375, 0.1661, 0.9643], ["Si", 0.3119, 0.1291, 0.7179], ["O", 0.3242, 0.4931, 0.9093], ["N", 0.0006, 0.0056, 0.6531], ["Si", 0.6668, 0.1708, 0.6642], ["Si", 0.2424, 0.657, 0.8186], ["N", 0.8082, 0.3308, 0.9099], ["O", 0.9832, 0.0773, 0.8472], ["N", 0.9087, 0.7726, 0.826], ["O", 0.199, 0.3256, 0.9635], ["N", 0.5207, 0.8295, 0.9051], ["Si", 0.3491, 0.2587, 0.8373], ["Al", 0.4334, 0.0677, 0.7764], ["N", 0.5403, 0.1768, 0.8084], ["Al", 0.0102, 0.1932, 0.7323], ["N", 0.0044, 0.4928, 0.9635], ["N", 0.6669, 0.8248, 0.6494], ["N", 0.1369, 0.1029, 0.7053], ["Al", 0.1031, 0.212, 0.8742], ["O", 0.685, 0.3258, 0.9624], ["N", 0.4739, 0.995, 0.9608], ["N", 0.5516, 0.8673, 0.6999], ["Si", 0.2113, 0.1671, 0.7764], ["N", 0.6732, 0.1916, 0.7016], ["O", 0.317, 0.2756, 0.8028], ["Al", 0.213, 0.8288, 0.6944], ["Al", 0.9979, 0.3395, 0.6687], ["N", 0.0925, 0.6067, 0.9049], ["Al", 0.5022, 0.4801, 0.7214], ["N", 0.3202, 0.7764, 0.7892], ["N", 0.4719, 0.977, 0.8558], ["Al", 0.6424, 0.3404, 0.9245], ["N", 0.8486, 0.5224, 0.8624], ["Si", 0.9118, 0.6732, 0.7339], ["N", 0.6506, 0.3105, 0.6498], ["Al", 0.859, 0.3293, 0.9492], ["O", 0.3733, 0.5288, 0.7059], ["Al", 0.5199, 0.0155, 0.7154], ["Si", 0.6098, 0.0926, 0.8312], ["O", 0.3196, 0.9838, 0.9116], ["Al", 0.4925, 0.3166, 0.6653], ["N", 0.1706, 0.829, 0.961], ["Al", 0.9129, 0.4099, 0.7847], ["O", 0.1613, 0.8073, 0.6536], ["N", 0.5759, 0.5508, 0.8544], ["Si", 0.9176, 0.6084, 0.8297], ["Al", 0.3392, 0.5071, 0.948], ["O", 0.8312, 0.6864, 0.9647], ["O", 0.2578, 0.5058, 0.8089], ["Al", 0.3572, 0.3458, 0.896], ["N", 0.7602, 0.5386, 0.9135], ["Al", 0.875, 0.1402, 0.8261], ["Si", 0.622, 0.6519, 0.7699], ["Al", 0.1731, 0.1781, 0.6651], ["N", 0.9723, 0.3129, 0.7082], ["Al", 0.9638, 0.8249, 0.7824], ["N", 0.3293, 0.668, 0.9598], ["N", 0.83, 0.1706, 0.6516], ["Al", 0.7277, 0.8653, 0.7303], ["Al", 0.4053, 0.5371, 0.8362], ["N", 0.5418, 0.4054, 0.8368], ["Al", 0.142, 0.6541, 0.9446], ["N", 0.5446, 0.0086, 0.7562], ["O", 0.5486, 0.4809, 0.7597], ["O", 0.6621, 0.8729, 0.9639], ["N", 0.5041, 0.2909, 0.8954], ["N", 0.8048, 0.742, 0.7543], ["Si", 0.0062, 0.9363, 0.69], ["Al", 0.3817, 0.0709, 0.8774], ["N", 0.2587, 0.0843, 0.8502], ["O", 0.0882, 0.6413, 0.8282], ["Si", 0.1306, 0.3879, 0.7832], ["Si", 0.5165, 0.8409, 0.6632], ["N", 0.0936, 0.5124, 0.7678], ["Al", 0.6285, 0.3724, 0.8048], ["N", 0.0304, 0.3316, 0.8799], ["N", 0.8184, 0.4945, 0.8011], ["N", 0.1642, 0.2823, 0.759], ["N", 0.7628, 0.1808, 0.8522], ["N", 0.5355, 0.0015, 0.6495], ["N", 0.2903, 0.3541, 0.8578], ["Si", 0.7011, 0.8918, 0.8956], ["Al", 0.183, 0.5136, 0.8864], ["Si", 0.316, 0.9796, 0.9471], ["N", 0.4991, 0.492, 0.6511], ["O", 0.6569, 0.8408, 0.8596], ["N", 0.326, 0.1783, 0.6497], ["N", 0.3368, 0.6641, 0.8533], ["Al", 0.6562, 0.4559, 0.8733], ["O", 0.2983, 0.1312, 0.9618], ["Al", 0.0713, 0.983, 0.8319], ["O", 0.6546, 0.6179, 0.7026], ["Si", 0.1793, 0.6906, 0.7583], ["Si", 0.7803, 0.6825, 0.9315], ["N", 0.3653, 0.6829, 0.6517], ["Si", 0.8248, 0.3284, 0.7191], ["Al", 0.8372, 0.0056, 0.943], ["N", 0.0042, 0.78, 0.6999], ["O", 0.983, 0.493, 0.6524], ["N", 0.5498, 0.7387, 0.7499], ["N", 0.5785, 0.6898, 0.8047], ["Al", 0.9213, 0.5999, 0.6762], ["O", 0.4356, 0.304, 0.7048], ["N", 0.8289, 0.0497, 0.7465], ["Al", 0.6636, 0.6549, 0.6653], ["N", 0.0045, 0.0329, 0.9616], ["O", 0.7862, 0.2805, 0.7565], ["O", 0.4955, 0.509, 0.9618], ["Al", 0.5214, 0.8354, 0.7831], ["N", 0.781, 0.8211, 0.917], ["Si", 0.9117, 0.5183, 0.8967], ["Al", 0.4122, 0.7038, 0.7206], ["N", 0.2527, 0.7239, 0.7231], ["Si", 0.1594, 0.1606, 0.9456], ["N", 0.1856, 0.1895, 0.9098], ["O", 0.8194, 0.649, 0.6499], ["N", 0.8592, 0.5077, 0.7141], ["N", 0.3526, 0.0123, 0.7027], ["Al", 0.3417, 0.5101, 0.6665], ["N", 0.0453, 0.7364, 0.7604]]}, "definitions": "The barrier for holes is the channel's valence edge less the insulator's, and that for electrons is the insulator's conduction edge less the channel's. By our own rule, the glass's valence edge passes over one filled level for every 20 anions, which in oxides usually puts it 0.2 to 0.7 eV under the highest, and with nitrogen can put it further. Its conduction edge passes over up to as many empty levels that are spread over fewer than ten atoms.", "run_times": ["r²SCAN and HSE06 on the channel's crystal (8 atoms): 8 s on 16 vCPUs (Intel Xeon).", "melt, quench and vibrations of the glass with PET-MAD, 6 runs (131 atoms): 1,250 to 4,583 s each on 4 vCPUs (AMD EPYC, Intel Xeon).", "r²SCAN relaxation of the glass in the DFT code, 6 runs (131 atoms): 103 to 404 s each on 16 vCPUs (AMD EPYC, Intel Xeon).", "levels of the glass in the DFT code, once with HSE06 and twice with dielectric-dependent PBE0, 6 runs (131 atoms): 139 to 274 s each on 16 vCPUs (AMD EPYC).", "melt and quench of the insulator on the channel with PET-MAD, 10 runs (301 atoms): 587 to 1,867 s each on 16 vCPUs (AMD EPYC, Intel Xeon).", "r²SCAN relaxation of the stack in the DFT code, 10 runs (397 atoms): 137 to 647 s each on 16 vCPUs (Intel Xeon)."]}